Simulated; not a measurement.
{"formula": "CsRbMgPb", "space_group": "P2_1/m", "property": "relaxed structure and formation energy", "method": {"name": "r²SCAN", "program": "our DFT code", "known_error": "On alloys and other crystals with few anions or none in our tests, it missed measured formation enthalpies by 0.05 eV per atom and volumes by 1.5% on average. Its competing phases and elements may have used any of our builds. Put on one zero, their energies agreed within 0.13 meV per atom in nine of ten, but about one magnetic run in fifty ended in another state."}, "notes": ["A learned potential took the relaxation's first steps, and DFT finished it. No distortion of lower symmetry was looked for, except any that an order of spins or orbitals brings, so the crystal may be unstable against one.", "The values with spin–orbit coupling rest on a further run, with no atom moved. All the others leave it out. In our tests on six compounds, our DFT code and VASP differed by 0.01 eV per atom on average in the coupling's effect on the formation energy.", "The hull is built from a list of measured and predicted phases of these elements, in the same method. Most of those were relaxed by a learned potential and then loosely by DFT, which in a few left the potential's cell as it was.", "Without spin–orbit coupling, which lowers free atoms of Tl, Pb, Bi and Po, the cohesive energy is too high.", "The formation energy is relative to bcc Cs, bcc Rb, hcp Mg and fcc Pb.", "Our list of phases has no other structure of this formula, so none was compared.", "Its two gaps alone don't show whether spin–orbit coupling has inverted the bands.", "Without spin–orbit coupling, the gap in r²SCAN of a compound of Pb, Bi or Po can be far wider than the real one, as it is in PbTe and Bi₂Te₃."], "caution": "Some of these results are doubtful; see the notes after them.", "values": {"formation_energy_eV_per_atom": -0.236, "energy_above_hull_meV_per_atom": 1, "cohesive_energy_eV_per_atom": 1.73, "band_gap_eV": 0.31, "gap_is_direct": false, "least_direct_gap_eV": 0.4, "density_g_per_cm3": 4.01, "volume_Å3_per_atom": 46.57, "magnetic_order": "none", "formation_energy_with_spin_orbit_eV_per_atom": -0.254, "band_gap_with_spin_orbit_eV": 0.22, "least_direct_gap_with_spin_orbit_eV": 0.43, "dimensions_of_bonding": 3, "is_polar": false, "nearest_neighbours_Å": {"Mg–Pb": 2.83, "Rb–Pb": 3.96, "Cs–Rb": 4.06}, "neighbours": {"Cs": "5 Rb (3 at 4.06 to 4.24 and 2 at 4.77 to 5.12 Å), 4 Pb (1 at 4.10, 2 at 4.22 and 1 at 4.24 Å), 4 Mg (2 at 4.22 and 2 at 4.36 Å) and 2 Cs at 4.46 Å", "Rb": "4 Pb (1 at 3.96, 2 at 4.01 and 1 at 4.06 Å), 5 Cs (3 at 4.06 to 4.24 and 2 at 4.77 to 5.12 Å), 4 Mg (2 at 4.25 and 2 at 4.65 Å) and 2 Rb at 4.43 Å", "Mg": "2 Pb at 2.83 Å (180° apart), 2 Mg at 3.42 Å, 4 Cs (2 at 4.22 and 2 at 4.36 Å) and 2 Rb at 4.25 Å", "Pb": "2 Mg at 2.83 Å (74° apart), 4 Rb (1 at 3.96, 2 at 4.01 and 1 at 4.06 Å) and 4 Cs (1 at 4.10, 2 at 4.22 and 1 at 4.24 Å)"}, "lowest_mixture_of_other_formulas": [{"formula": "Cs2MgPb", "space_group": "Cmcm", "share_of_atoms": 0.5, "formation_energy_eV_per_atom": -0.246, "structure_is_from": "OQMD"}, {"formula": "Rb2MgPb", "space_group": "Cmcm", "share_of_atoms": 0.5, "formation_energy_eV_per_atom": -0.227, "structure_is_from": "OQMD"}], "energy_above_that_mixture_meV_per_atom": 1}, "structure": {"cell": {"a": 7.33, "b": 6.837, "c": 7.726, "beta": 105.79}, "sites": [["Cs", "2e", 0.4561, 0.25, 0.808], ["Rb", "2e", 0.8034, 0.25, 0.4794], ["Mg", "2a", 0, 0, 0], ["Pb", "2e", 0.2335, 0.25, 0.2603]], "relaxed_in": "r²SCAN", "before_relaxation": {"source": "a calculated one from the Open Quantum Materials Database", "space_group": "P2_1/m", "cell": {"a": 7.424, "b": 6.834, "c": 7.529, "beta": 105.01}, "sites": [["Cs", "2e", 0.4657, 0.25, 0.809], ["Rb", "2e", 0.8157, 0.25, 0.4728], ["Mg", "2a", 0, 0, 0], ["Pb", "2e", 0.2433, 0.25, 0.26]]}}, "notes_on_the_results": {"notes": ["With a gap as narrow as this crystal's, r²SCAN can put the wrong valley lowest, as it does in Ge.", "No moments survive from a start with parallel spins.", "The band gap is indirect, from a point near k = (0.32, 0.06, −0.57) to Γ. The least direct gap lies at Γ. Here k is in the reciprocal axes of the conventional cell."]}, "run_times": {"relaxation_and_ground_state": ["The learned potential PET-MAD, first guess at the structure, which DFT may not use (8 atoms): 13 s on 4 vCPUs (AMD EPYC).", "Our DFT code, r²SCAN single point, 4 runs (8 atoms): from 7 s (36 k-points) to 36 s (24 k-points, spin-polarised) on 4 vCPUs, summing to 76 s.", "Our DFT code, r²SCAN relaxation, 2 runs (8 atoms): 9 s (120 k-points, 2 steps) and 11 s (54 k-points, 7 steps) on 16 vCPUs (AMD EPYC).", "Our DFT code, r²SCAN single point with band energies (8 atoms, 72 k-points, bands at 126 k-points): 13 s on 16 vCPUs (AMD EPYC).", "Our DFT code, r²SCAN single point with band energies (8 atoms, 72 k-points, bands at 15 k-points): 14 s on 4 vCPUs (AMD EPYC).", "Our DFT code, r²SCAN+SOC single point with band energies, 2 runs (8 atoms, 36 k-points): 10 s (with a search for the band edges over many further k-points) and 13 s (bands at 15 k-points) on 16 vCPUs (AMD EPYC).", "Together these used 22 vCPU-minutes."]}}